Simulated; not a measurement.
{"film": "amorphous In–Ga–Zn oxide (In:Ga:Zn = 2:1:1)", "defect": "an oxygen vacancy", "method": "Plane-wave PAW DFT in VASP 6.6.1, with the potentials In_d, Ga_d_GW, Zn, O and H, at 450 eV, in a periodic amorphous cell of about 72 metal atoms, made self-consistent at the one k-point (¼, ¼, ¼). Each run begins with a rough one in PBEsol, which in a charged cell gives a BRMIX warning, as it starts from neutral atoms. Every run is a single point at a structure that r²SCAN relaxed in our DFT code, in a cell that a learned potential had quenched. A defect's structure is a minimum from a search about one site. It needn't be the lowest there, nor its charge the stable one. The cell has one defect for about 100 O, and a uniform background cancels any charge. Its O are matched to the perfect film's by the least movement, which also names any vacant site, and a distance from the defect is from the nearest of that site and its H. r²SCAN and LAK are meta-GGAs, and HSE06 is a screened hybrid. A shift is a core electron's binding energy, as XPS sees it, less its element's mean in the perfect cell. An initial-state shift has no hole, and is that of the depth of r²SCAN's 1s level, for the metals too. A shift with the hole comes from the cost in total energy of taking an electron from one atom's O 1s, In 3d, Ga 2p or Zn 2p shell and out of the cell, while the valence electrons relax, without spin, and the atoms and the other core electrons are held. That cost less the 1s level's depth is set against its mean over eight O, or two atoms of that metal, drawn at random from the perfect cell, and the difference is added to the initial-state shift. A defect's cell is aligned with the perfect one on the levels of the half of the atoms that lie furthest from the defect. The atoms described are any hydroxyl's O, the nearest metal to any H on metal and, where electrons are trapped, the nearby metal or pair of metals whose spheres gain most s electrons in r²SCAN. Beside an H, those must also match the metals that hold the electrons in our DFT code. If that leaves no O or no metal, the most changed one is added, which is that within 4 Å whose 1s level the defect moves most, up or down. In, Ga and Zn count as bonded to O within 2.65, 2.35 and 2.5 Å, and to H within 2.45, 2.2 and 2.25, and H to O within 1.3.", "film's_making": "The film is modelled by 8 cubic, periodic and stoichiometric cells of 171 atoms, with no surface and no hydrogen of their own. A learned potential cooled each from a melt, at 10 K/ps from 1,900 to 700 K, at no pressure. r²SCAN relaxed the cells to zero pressure, though a cube keeps a shear stress of about 1 GPa, and aged them: it put a vacancy (neutral, and +2) or a proton at each O, or a hydride beside each metal atom, relaxed, undid that and relaxed again, and kept any form that was over 0.04 eV lower with no O–O or metal–metal bond. A wider search can still find lower ones. A sputtered or ALD film isn't made so, and its structure may differ.", "known_errors": "An initial-state shift can have the wrong sign beside a defect: in our first 450 or so defects, r²SCAN's hole added 0.4 to 1.0 eV at a hydroxyl, and took 0.3 to 1.0 eV from a metal with trapped electrons, 0.2 ± 0.1 from a hydride's metal and 0.1 ± 0.2 from an O beside a vacancy. Beside a charged defect that was alone, with no free carriers, the shifts would be roughly 0.2 eV higher for each positive charge and lower for each negative one, which can be 100% of them, and that isn't added. The few drawn atoms leave the zero of the shifts with a hole unsure by about 0.04 eV, or 8% of a shift of 0.5 eV. In five defects' cells, a cutoff of 600 eV or four k-points moved r²SCAN's shifts by at most 0.01 eV, or 2% of their mean size. Between gases, such shifts were within about 5% of those of PySCF with all electrons, though each metal had only two or three gases. No larger cell was tried, and no second code has repeated a film.", "lab_check": "Against hydroxyls' measured O 1s shifts in eight crystalline hydroxides and oxyhydroxides, r²SCAN's were 14% (0.16 eV) off on average, mostly too small, which passes our bar of 25%. LAK's and HSE06's were 12% off. In amorphous InGaZnO₄, ZnGa₂O₄ and ZnAl₂O₄, seven separations of O 1s from a metal's line, less the same in that metal's own oxide, were 92% (0.23 eV) off in r²SCAN, which misses that bar, though the sources themselves scatter by 0.1 to 0.3 eV. The shifts of metal–metal bonds in GaSe and InSe had the right sign and were 33% too small, but are too few for a test. No shift at a vacancy or a hydride was checked.", "series": "XPS shifts: oxygen vacancies in amorphous In–Ga–Zn oxide (In:Ga:Zn = 2:1:1)", "cell": {"name": "cell 1, site 144", "atoms_with_no_defect": "In36 Ga18 Zn18 O99", "side_Å": 13.07, "film's_density_g/cm³": 6.1}, "charge": "+2", "metals_about_the_vacant_site_in_the_perfect_film": "In2GaZn", "atoms_within_4_Å_of_the_defect_or_described_below,_by_their_numbers_in_this_cell,_xyz_in_Å": "the vacant site: 0.00 0.00 0.00; O 127: -0.74 0.54 -1.21; In 20: 1.13 1.62 -0.83; Zn 68: 0.92 -1.72 1.42; Ga 47: -2.34 0.57 -0.24; In 17: 0.09 -0.81 -2.58; O 101: 1.97 -0.01 -1.97; O 141: 1.30 2.35 1.17; O 113: 0.08 -2.54 -1.60; O 121: -0.69 -2.61 1.45; O 165: 0.74 -0.52 2.99; O 115: -2.77 -1.40 -0.39; O 98: -1.74 2.64 0.19; O 123: 2.53 -1.90 0.48; O 117: -3.00 0.64 1.50; In 15: -1.44 -3.17 -0.34; Zn 61: 1.32 1.42 2.93; O 80: 0.31 3.28 -1.77", "about_this_form": ["This form is a minimum in r²SCAN, but not in HSE06. Relaxing it in HSE06 in our DFT code led to another structure, with a move of 0.7 Å and a formation energy about 0.1 eV lower. All values here, HSE06's included, are at r²SCAN's structure.", "A wider search in r²SCAN has since found a lower form at this site and charge."], "atoms": [{"line": "O 1s of atom 127", "is": "the most changed O within 4 Å", "neighbours_(and_how_many_O_each_metal_has)": "Ga at 1.87 Å (5 O), In at 2.09 Å (4 O), In at 2.19 Å (5 O)", "from_the_defect_Å": 1.52, "in_the_perfect_film": "Ga at 1.91 Å (5 O), In at 2.06 Å (5 O), In at 2.09 Å (5 O)", "moved_from_there_Å": 1.06, "initial-state_shift_in_r²SCAN_eV": 0.65, "of_which_the_change_from_the_perfect_film_eV": 0.69, "shift_with_the_hole_eV": {"r²SCAN": 0.63, "LAK": 0.67, "HSE06": 0.66}}, {"line": "Zn 2p of atom 68", "is": "the most changed metal within 4 Å", "neighbours": "O at 1.84, 1.87 and 1.98 Å; nearest metal Zn at 2.87 Å", "from_the_defect_Å": 2.41, "in_the_perfect_film": "O at 1.91, 1.95, 1.97 and 2.01 Å; nearest metal Zn at 3.06 Å", "moved_from_there_Å": 0.48, "initial-state_shift_in_r²SCAN_eV": 0.75, "of_which_the_change_from_the_perfect_film_eV": 1.21, "shift_with_the_hole_eV": {"r²SCAN": 0.56, "LAK": 0.59, "HSE06": 0.61}}], "other_atoms_within_4_Å": {"columns": "the atom (and its neighbours), its distance from the defect in Å, its initial-state shift in r²SCAN, and the change in that from the perfect film, in eV", "rows": ["In 20 (5 O) 2.15 0.36 0.26", "Ga 47 (5 O) 2.42 0.40 0.26", "In 17 (4 O, was 5 O) 2.70 0.18 0.21", "O 101 (In3Zn) 2.78 0.67 0.16", "O 141 (In2GaZn) 2.93 0.70 0.31", "O 113 (In3) 3.00 -0.33 0.10", "O 121 (InGaZn) 3.07 -0.23 0.30", "O 165 (InZn3) 3.12 0.43 0.23", "O 115 (In2Ga2) 3.13 0.44 0.12", "O 98 (In2Ga2) 3.16 0.53 0.23", "O 123 (In2Zn) 3.20 0.10 0.30", "O 117 (In2Ga) 3.41 0.26 0.52", "In 15 (5 O) 3.50 0.03 0.05", "Zn 61 (4 O) 3.52 0.29 0.06", "O 80 (InGaZn) 3.75 0.01 -0.05"]}, "initial-state_shifts_in_r²SCAN_of_the_cell's_98_O": {"mean_change_from_the_perfect_film_of_the_11_within_4_Å_eV": 0.26, "greatest_eV": {"here": 1.09, "at_the_same_sites_in_the_perfect_film": 1.03}, "number_over_+0.8_eV": {"here": 1, "at_the_same_sites_in_the_perfect_film": 1}}, "rough_addition_to_the_shifts_beside_the_defect_if_it_were_alone,_with_no_background_or_free_carriers,_as_a_point_charge_in_the_film's_calculated_static_permittivity_eV": 0.37, "mean_seconds_for_one_hole_on_16_vCPUs,_with_the_last_two_starting_from_r²SCAN's_orbitals": {"the start in PBEsol": 198, "r²SCAN": 328, "LAK": 454, "HSE06": 2286}, "run_times": ["r²SCAN ground state, with core levels and field gradients, in VASP, 2 runs (170 to 171 atoms): 657 to 828 s each on 16 vCPUs (AMD EPYC).", "single points with a core hole in r²SCAN, then LAK, then HSE06, in VASP, 2 runs (170 atoms): 3,109 to 3,427 s each on 16 vCPUs (AMD EPYC).", "LAK ground state, with core levels and field gradients, in VASP (170 atoms): 897 s on 16 vCPUs (AMD EPYC).", "HSE06 ground state, with core levels and field gradients, in VASP (170 atoms): 2,475 s on 16 vCPUs (AMD EPYC)."]}